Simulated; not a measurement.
{"formula": "CoPt3O6", "space_group": "Cmmm", "property": "altermagnetism and spin splitting", "method": {"name": "r²SCAN+U (U = 2.3 eV on Co)", "program": "dft", "known_error": "Its classing of a given order agreed with a second analysis for all 137 antiferromagnets in our tests, so it is as sure as the calculated order and structure."}, "notes": ["The values leave out spin–orbit coupling.", "The remaining notes are on the crystal's structure and ground state.", "In our tests on oxides, the gap in r²SCAN with a U missed measured ones by 0.5 eV on average, and was about as often too wide as too narrow.", "r²SCAN+U can choose the wrong magnetic order, or give one to a crystal that really has none."], "structure": {"cell": {"a": 7.067, "b": 9.928, "c": 3.187}, "sites": [["Co", "2a", 0, 0, 0], ["Pt", "2b", 0.5, 0, 0], ["Pt", "4f", 0.25, 0.25, 0.5], ["O", "4j", 0, 0.1482, 0.5], ["O", "8p", 0.2133, 0.3725, 0]], "relaxed_in": "r²SCAN+U (U = 2.3 eV on Co)", "starting_structure": "a calculated one from the Materials Project"}, "values": {"is_altermagnet": false, "largest_spin_moment_within_a_sphere_μB": 2.66}, "ground_state": {"method": "r²SCAN+U", "program": "dft", "energy_above_hull_meV_per_atom": 0, "magnetic_order": "antiferromagnetic"}, "notes_on_the_results": {"notes": ["In the calculated order, spins are opposed in all of the Co–Co pairs at 3.19 Å. The real crystal's pattern can be another.", "It isn't an altermagnet, since a translation takes one spin's atoms to the other's, which makes the two spins' bands the same at every k-point. None of the orders that were searched is one."]}}